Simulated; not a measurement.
{"material": "amorphous Zr₉₅Sr₅ oxide", "nominal_atomic_percent": {"O": 66.1, "Sr": 1.69, "Zr": 32.2}, "how_its_cells_were_made": "The learned potential PET-MAD-S 1.6 cooled 6 melts of about 100 atoms (starting temperature 3700 to 4000 K) at 81 to 260 K/ps, with its pressure corrected to DFT's, to 45% of their starting temperature, and then to 300 K in a few ps. VASP, in r²SCAN+rVV10 without spin, then relaxed each glass's atoms and volume at 0 K. Springs kept the hot anions from pairing. So fast a quench leaves more disorder than a real glass has, and the composition may really crystallise or unmix.", "cell": "Number 6 of 6. One cell's values scatter about the glass's.", "atoms_in_the_cell": {"O": 67, "Sr": 1, "Zr": 33}, "structure": {"method": "A learned potential's quench, last relaxed in r²SCAN+rVV10 by our DFT code.", "cubic_cell_side_angstrom": 10.721, "positions_angstrom": {"O": [[6.28, 2.93, 10.38], [9.8, 1.99, 4.65], [2.13, 1.37, 0.88], [7.7, 5.31, 6.82], [8.57, 0.71, 9.18], [5.52, 6.31, 3.72], [0.3, 3.44, 8.92], [5.45, 5.16, 9.05], [2.45, 4.6, 4.48], [5.19, 4.67, 5.65], [8.71, 3.11, 9.46], [2.03, 9.81, 2.17], [10.27, 6.36, 9.7], [8.55, 2.88, 6.99], [4.09, 0.92, 8.92], [5.78, 3.67, 2.32], [1.41, 2.71, 3.08], [4.11, 2.34, 4.02], [9.05, 6.02, 1.31], [10.44, 0.31, 2.68], [8.21, 5.79, 4.33], [5.68, 2.99, 7.65], [9.28, 8.61, 8.98], [7.57, 3.28, 3.93], [2.12, 6.93, 2.21], [3.33, 2.7, 6.7], [7.97, 1.29, 2.23], [2.34, 8.79, 7.67], [8.21, 7.92, 6.02], [7.53, 8.0, 3.06], [6.71, 0.15, 0.16], [10.22, 1.89, 0.61], [6.5, 10.55, 7.65], [0.86, 1.17, 6.81], [0.3, 3.89, 5.86], [3.32, 3.7, 9.78], [9.28, 10.0, 0.49], [9.95, 8.38, 2.4], [3.36, 4.51, 1.93], [2.36, 5.27, 7.39], [5.38, 9.1, 9.64], [0.8, 8.5, 0.13], [7.49, 8.14, 0.19], [6.37, 10.29, 3.1], [4.7, 6.78, 6.93], [0.38, 6.45, 3.99], [8.75, 9.93, 4.34], [6.13, 5.79, 0.91], [8.45, 3.6, 1.29], [1.81, 0.65, 4.54], [3.76, 6.85, 10.32], [0.84, 0.81, 9.39], [6.93, 7.73, 8.26], [7.99, 5.57, 9.44], [2.79, 9.86, 10.22], [3.67, 10.58, 6.54], [5.82, 8.57, 5.38], [0.24, 8.87, 4.93], [3.65, 9.0, 4.09], [10.1, 4.25, 3.27], [10.48, 6.6, 6.88], [0.8, 4.38, 0.74], [6.3, 0.96, 5.3], [4.62, 8.89, 1.42], [4.64, 1.06, 1.81], [2.46, 7.28, 5.33], [9.19, 0.08, 6.7]], "Sr": [[1.64, 6.9, 8.9]], "Zr": [[1.68, 8.3, 3.67], [2.77, 1.11, 2.76], [1.58, 2.85, 10.27], [9.64, 4.61, 10.53], [4.4, 4.44, 3.73], [8.35, 9.91, 2.34], [5.08, 1.22, 6.99], [5.49, 8.47, 3.2], [9.57, 7.8, 0.35], [6.12, 1.65, 3.34], [7.5, 9.63, 9.36], [1.3, 4.9, 2.68], [9.9, 1.73, 8.08], [8.95, 3.9, 5.27], [1.83, 2.55, 5.39], [7.45, 9.96, 5.95], [4.87, 4.23, 0.36], [2.84, 8.18, 0.75], [4.19, 4.54, 7.48], [7.95, 1.79, 0.14], [7.23, 3.96, 8.4], [1.18, 5.76, 5.86], [3.8, 8.51, 6.18], [8.82, 6.91, 8.01], [9.29, 7.61, 4.22], [2.37, 10.66, 8.25], [5.89, 7.1, 9.95], [7.53, 5.07, 2.42], [6.36, 6.5, 5.73], [0.57, 10.59, 0.69], [4.67, 10.7, 10.7], [9.85, 2.36, 2.6], [10.52, 0.14, 5.09]]}}, "density": {"method": "The volume that VASP's r²SCAN+rVV10 gave after the learned potential's quench.", "known_error": "It was 4% from the measured density (root mean square) in 45 oxide glasses and dense films.", "g_per_cm3": 5.62}, "thermal_conductivity": {"method": "Calculated by the harmonic theory of Allen and Feldman, in r²SCAN+rVV10 without spin, by our plane-wave PAW DFT code. That relaxed the cell's atoms again at its volume, to 0.003 eV/Å, and found its force constants by perturbation theory, at 500 eV and Γ. They were interpolated to 4×4×4 wavevectors, with the long-ranged forces of the Born charges. A mode's diffusivity sums its couplings to the others by the heat flux, and we gave that sum's delta function a Gaussian's standard deviation of 1.1 meV, which is four spacings of the lower half of the modes. The modes have Bose–Einstein statistics, and the structure is frozen at every temperature. Anharmonicity, the long free paths of sound waves, any electrons' heat and a film's interfaces are left out.", "known_error": "It usually reads low, and it failed its check on films. For about 55 bulk oxide glasses at room temperature, it gave a median 0.8 of the measured value, and 0.65 to 1.1 for eight in ten. About a quarter of those were measured as diffusivities, which we multiplied by our own heat capacities. For 19 oxide and nitride films the median was 0.8 too, but that range was 0.5 to 1.6, and it predicted the changes between one laboratory's films no better than assuming none. In–Zn and In–Ga–Zn oxides read 0.45 to 0.75, and no oxide of Hf or Zr could be checked. Other temperatures are nearly unchecked, and the cold values can be much lower still, as Si₃N₄'s was at 100 K.", "at_300_k_w_per_m_k": 1.05, "along_x_y_and_z_at_300_k_w_per_m_k": [1.06, 1.06, 1.02], "by_temperature_w_per_m_k": {"100 K": 0.491, "150 K": 0.708, "200 K": 0.863, "250 K": 0.971, "300 K": 1.05, "400 K": 1.14, "500 K": 1.19, "600 K": 1.22}}, "dielectric_response": {"method": "Perturbation theory in r²SCAN+rVV10 by our DFT code, on a shifted 2×2×2 mesh, with the ions' part from the harmonic modes at Γ. One soft mode can dominate that part in a cell.", "known_error": "These weren't themselves checked against measurements. In 356 oxide cells both constants were a median 2% above those of a method in VASP, whose static constant erred by about 25% against measured oxides. That one was 1.6 to 1.8 times too high for five of nine films with much La or Zr, and only 0.4 to 0.6 of the four highest measured constants, those of Nb₂O₅, SrTa₂O₆, LaLuO₃ and a bismuth borate.", "electronic_dielectric_constant": 4.8, "static_dielectric_constant": 26.2, "mean_born_charges_e": {"O": -2.59, "Sr": 2.75, "Zr": 5.17}}, "notes_on_the_results": {"remarks": ["2 of the 6 melts showed Bragg peaks at first, and ended amorphous only when cooled again, faster."]}, "run_times": ["r²SCAN+rVV10 relaxation, perturbation theory with a field and Allen–Feldman sums in our DFT code (101 atoms): 498 s on 16 vCPUs (AMD EPYC)."]}